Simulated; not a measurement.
{"material": "amorphous SiO₂/largely crystalline HfO₂ with an oxide layer of 75% Sn and 25% Ca", "family": "dipole layers between amorphous silica and largely crystalline hafnia", "design": {"dopant": "Ca", "codopant": "Sn", "share": 75}, "added_cations_1e14_per_cm2": {"Ca": 1.81, "Sn": 5.44}, "method": "Learned potentials made this structure. NEP89 quenched the two films, and PET-MAD relaxed them, and then, with every mass set to 25 u, melted the middle of the stack at 5000 K, held it at 3200 K for 4.5 ps, cooled it to 1400 K in 9 ps and then to 100 K, and relaxed it. r²SCAN at 500 eV (PAW, Γ point, dipole correction) then relaxed it for up to 12 steps, towards 0.12 eV/Å. Atoms tagged 0 stayed where the potentials put them, and those tagged 2 moved as one body. The undoped stacks' and crystalline oxides' values were calculated beforehand in the DFT code, with the same PAW files. A threshold shift is the vacuum step of a blank, which is the same stack with a layer of HfO₂, less this stack's.", "check_against_measurements": "This method missed its check: for six elements, differences between mean shifts were 0.32 V off, where 0.25 was allowed and predicting no change gives 0.44. That supports a large change's direction, and not its size. The other quantities are unchecked. No measured shift was compared for Ca. No measured shift was compared for Sn.", "limits": "There is no silicon channel, gate metal or fixed charge, and the layer was put at the interface by hand. The potentials have no explicit long-range electrostatics. PET-MAD's energies favour large dipoles more than r²SCAN's do, so it probably exaggerates differences between layers. The slab's free faces can set its gap. The melt's height is fixed by an assumed volume for each oxide, which the added thickness mostly repeats.", "note": "This is one small glass. Its step scatters from glass to glass by 0.6 to 1.2 V, depending on the layer, so only the mean of many is a prediction. A state's shares are as the DFT code divides it among the atoms, and another division would give other shares.", "zero_of_the_shifts": "The blank only adds HfO₂ to HfO₂, which should shift nothing, yet its vacuum step lies 0.26 ± 0.05 V from that of the stack with no layer, for an unknown cause. So the zero of these shifts is unsure by about that much, and those from the blank were mostly more negative than the measured ones. This layer's mean shift is negative from the blank and positive from the stack with no layer, so the calculation doesn't show which way it moves a threshold.", "threshold_shift_of_all_cells_V": {"mean": -0.205, "standard_error": 0.081, "cells": 120, "mean_from_the_stack_with_no_layer": 0.043}, "r2SCAN": {"vacuum_step_hafnia_less_silica_eV": -1.836, "slab_gap_eV": 2.281, "highest_filled_state_shares": {"O": 0.95, "Si": 0.0, "Hf": 0.0, "Sn": 0.02, "Ca": 0.03}, "lowest_empty_state_shares": {"O": 0.59, "Si": 0.04, "Hf": 0.05, "Sn": 0.32, "Ca": 0.01}, "threshold_shift_V": 0.547, "largest_force_left_eV_per_angstrom": 1.236, "dopants": {"Ca": {"effective_coordination_number": 4.5, "oxygen_bond_angstrom": 2.363, "share_of_its_oxygens_on_Si": 0.73, "share_of_its_oxygens_on_Hf": 0.09}, "Sn": {"effective_coordination_number": 4.54, "oxygen_bond_angstrom": 1.998, "share_of_its_oxygens_on_Si": 0.45, "share_of_its_oxygens_on_Hf": 0.32}}, "Si_O_Si_bridges": 42, "oxygens_on_one_Si": 12, "O_O_bonds": 0}, "structure_from_the_learned_potentials": {"cell_angstrom": [10.5, 10.5, 29.0], "elements": "O O O Si O Si Si Si Si O O O Si O O Si O O Si O Si O O Si O Si O Si O Si O O O O O Si O O Si O Si O O O O O O Si O O O O O O O Si O Si Si Si Si O Si O O O O O Si O O O O Hf O Hf Hf O O O O O O O O O Hf Hf O O O Hf O Hf O O O O Hf O Hf O O O Hf O Hf Hf O O O O Hf Hf Hf O Hf Hf O Hf O O O Hf Hf Hf O O O Hf O Hf O O O O O O O O Hf O O O O Sn O Sn Ca O Sn Ca O O O Sn O Sn O O Sn O O O O O", "tags": "1010011110010111110000110000100011111101010100100001000111101011010101002212212212222111212111222221221121112122122111121111221212211121211112221111111111111111111111", "positions_angstrom": [[2.754, 5.411, 10.316], [8.64, 5.703, 7.528], [1.934, 9.759, 9.131], [5.654, 4.928, 6.718], [6.681, 10.021, 8.827], [6.186, 1.016, 9.097], [1.135, 7.098, 16.048], [2.35, 6.479, 11.498], [1.623, 4.806, 9.281], [6.353, 4.644, 8.164], [8.553, 8.902, 7.409], [0.962, 8.703, 16.229], [1.719, 0.686, 8.509], [7.412, 1.769, 9.863], [6.594, 6.318, 11.383], [8.591, 0.971, 10.714], [4.958, 0.722, 10.119], [9.863, 1.914, 11.07], [2.967, 1.622, 5.94], [2.766, 3.223, 5.628], [8.082, 9.222, 8.907], [2.188, 3.916, 7.997], [7.81, 7.949, 9.86], [0.876, 2.404, 10.894], [8.873, 7.211, 5.38], [7.969, 4.474, 8.374], [9.904, 9.843, 5.368], [2.728, 4.519, 6.582], [9.846, 3.719, 17.798], [0.227, 0.651, 5.91], [0.451, 7.987, 6.75], [4.494, 1.259, 5.446], [8.652, 5.112, 12.497], [9.082, 10.243, 9.727], [8.114, 4.553, 9.99], [2.685, 8.382, 9.341], [1.614, 1.703, 9.685], [5.94, 9.011, 11.544], [8.563, 2.838, 5.987], [1.855, 2.017, 12.158], [8.208, 5.837, 5.957], [4.562, 1.962, 12.562], [2.876, 1.287, 7.534], [3.985, 4.424, 13.077], [8.455, 3.114, 7.6], [5.592, 3.574, 5.852], [1.128, 5.976, 12.457], [9.53, 8.482, 6.196], [0.432, 0.506, 7.525], [6.58, 5.996, 5.91], [1.726, 0.815, 5.247], [1.857, 7.75, 10.599], [4.114, 5.325, 6.844], [0.811, 6.047, 8.536], [7.326, 1.817, 5.571], [7.106, 7.861, 11.344], [3.427, 10.22, 11.847], [3.168, 1.15, 12.679], [4.681, 9.784, 10.853], [1.43, 6.865, 7.284], [5.202, 3.375, 13.045], [1.761, 5.754, 6.133], [7.439, 4.928, 11.451], [0.736, 3.938, 10.341], [8.563, 4.352, 5.301], [3.447, 7.075, 12.533], [5.712, 1.647, 7.685], [4.196, 8.664, 9.789], [5.797, 2.002, 6.114], [6.424, 3.798, 12.052], [2.737, 7.598, 7.914], [9.898, 2.016, 5.606], [8.224, 3.129, 21.939], [9.697, 10.128, 23.324], [1.461, 9.896, 18.57], [9.699, 3.128, 23.324], [1.86, 8.378, 22.221], [4.081, 6.758, 18.064], [0.493, 4.876, 23.691], [2.973, 6.628, 21.936], [8.586, 1.399, 16.349], [5.694, 6.63, 21.742], [8.552, 1.379, 23.752], [3.301, 4.878, 23.75], [8.222, 6.631, 21.94], [7.783, 4.529, 16.278], [5.537, 3.193, 19.578], [2.878, 8.374, 18.42], [0.492, 8.378, 23.694], [6.827, 6.595, 18.075], [5.693, 10.128, 21.743], [5.354, 10.249, 19.55], [2.419, 7.234, 15.022], [0.224, 6.616, 19.62], [0.447, 3.127, 21.736], [5.741, 1.377, 23.699], [2.975, 3.128, 21.936], [8.553, 8.38, 23.753], [4.447, 3.127, 23.326], [4.287, 1.543, 19.331], [7.11, 1.379, 22.228], [3.3, 1.379, 23.749], [4.316, 4.845, 19.732], [0.924, 1.091, 16.709], [7.112, 4.879, 22.226], [9.614, 8.387, 19.835], [5.485, 6.703, 19.613], [10.481, 10.266, 19.78], [0.444, 10.127, 21.737], [6.834, 4.964, 20.083], [0.445, 6.628, 21.737], [8.554, 4.88, 23.751], [8.146, 8.299, 18.188], [7.108, 8.379, 22.229], [1.862, 4.876, 22.221], [9.512, 1.62, 19.71], [3.144, 4.889, 18.017], [2.416, 1.124, 18.145], [1.618, 4.986, 19.929], [4.444, 10.127, 23.327], [1.753, 7.958, 20.057], [2.033, 3.163, 18.144], [7.989, 0.499, 12.103], [8.175, 4.996, 18.459], [1.861, 1.378, 22.22], [9.698, 6.628, 23.324], [9.368, 6.634, 18.069], [5.742, 4.877, 23.696], [1.558, 6.561, 17.578], [4.445, 6.626, 23.326], [5.696, 3.127, 21.742], [7.971, 1.258, 18.428], [6.682, 10.208, 18.069], [6.831, 8.375, 20.015], [3.3, 8.378, 23.748], [4.3, 8.526, 19.824], [0.492, 1.379, 23.692], [6.745, 1.314, 20.128], [8.179, 8.094, 12.541], [9.271, 10.161, 18.173], [0.418, 3.29, 19.55], [2.972, 10.128, 21.936], [8.221, 10.129, 21.94], [5.74, 8.378, 23.701], [8.566, 8.777, 16.28], [10.208, 5.307, 13.576], [10.26, 3.508, 14.349], [10.028, 10.194, 16.212], [5.015, 0.763, 15.323], [4.904, 3.685, 17.6], [8.114, 9.746, 13.63], [1.784, 9.203, 13.856], [3.557, 4.904, 15.95], [9.568, 4.876, 19.968], [5.706, 3.034, 14.603], [9.299, 3.19, 15.99], [2.974, 0.587, 14.178], [3.816, 6.032, 14.226], [5.695, 6.145, 14.832], [3.831, 10.111, 17.704], [5.744, 4.531, 15.968], [10.472, 6.256, 15.291], [7.221, 3.104, 18.374], [10.032, 10.043, 14.181], [6.514, 10.137, 14.551], [1.521, 1.432, 20.032]]}, "structure_after_r2SCAN": {"cell_angstrom": [10.5, 10.5, 29.0], "elements": "O O O Si O Si Si Si Si O O O Si O O Si O O Si O Si O O Si O Si O Si O Si O O O O O Si O O Si O Si O O O O O O Si O O O O O O O Si O Si Si Si Si O Si O O O O O Si O O O O Hf O Hf Hf O O O O O O O O O Hf Hf O O O Hf O Hf O O O O Hf O Hf O O O Hf O Hf Hf O O O O Hf Hf Hf O Hf Hf O Hf O O O Hf Hf Hf O O O Hf O Hf O O O O O O O O Hf O O O O Sn O Sn Ca O Sn Ca O O O Sn O Sn O O Sn O O O O O", "tags": "1010011110010111110000110000100011111101010100100001000111101011010101002212212212222111212111222221221121112122122111121111221212211121211112221111111111111111111111", "positions_angstrom": [[2.688, 5.384, 10.286], [8.64, 5.703, 7.528], [1.992, 9.791, 9.134], [5.654, 4.928, 6.718], [6.681, 10.021, 8.827], [6.229, 1.036, 9.09], [1.28, 7.488, 15.758], [2.266, 6.495, 11.396], [1.568, 4.776, 9.257], [6.353, 4.644, 8.164], [8.553, 8.902, 7.409], [1.162, 9.079, 15.997], [1.719, 0.686, 8.509], [7.465, 1.761, 9.859], [6.53, 6.29, 11.289], [8.589, 0.92, 10.752], [5.025, 0.762, 10.145], [9.843, 1.869, 11.164], [2.967, 1.622, 5.94], [2.766, 3.223, 5.628], [8.082, 9.222, 8.907], [2.188, 3.916, 7.997], [7.837, 7.949, 9.865], [0.822, 2.413, 10.896], [8.873, 7.211, 5.38], [7.969, 4.474, 8.374], [9.904, 9.843, 5.368], [2.728, 4.519, 6.582], [10.176, 4.107, 17.357], [0.227, 0.651, 5.91], [0.451, 7.987, 6.75], [4.494, 1.259, 5.446], [8.44, 5.025, 12.569], [9.096, 10.235, 9.717], [8.156, 4.559, 9.977], [2.764, 8.426, 9.288], [1.51, 1.71, 9.658], [5.948, 8.958, 11.522], [8.563, 2.838, 5.987], [1.898, 2.049, 12.084], [8.208, 5.837, 5.957], [4.578, 1.857, 12.693], [2.876, 1.287, 7.534], [3.972, 4.371, 12.942], [8.455, 3.114, 7.6], [5.592, 3.574, 5.852], [0.893, 6.296, 12.236], [9.53, 8.482, 6.196], [0.432, 0.506, 7.525], [6.58, 5.996, 5.91], [1.726, 0.815, 5.247], [1.928, 7.836, 10.539], [4.114, 5.325, 6.844], [0.811, 6.047, 8.536], [7.326, 1.817, 5.571], [7.111, 7.81, 11.328], [3.435, 10.205, 11.732], [3.125, 1.11, 12.617], [4.75, 9.788, 10.798], [1.43, 6.865, 7.284], [5.198, 3.356, 12.91], [1.761, 5.754, 6.133], [7.365, 4.899, 11.371], [0.657, 3.931, 10.312], [8.563, 4.352, 5.301], [3.412, 7.003, 12.412], [5.712, 1.647, 7.685], [4.283, 8.708, 9.684], [5.797, 2.002, 6.114], [6.332, 3.724, 11.811], [2.737, 7.598, 7.914], [9.898, 2.016, 5.606], [8.493, 3.619, 21.438], [9.966, 10.618, 22.823], [1.857, 10.547, 17.897], [9.968, 3.618, 22.823], [2.129, 8.868, 21.72], [4.29, 7.226, 17.578], [0.762, 5.366, 23.191], [3.242, 7.118, 21.435], [8.88, 1.809, 15.844], [5.963, 7.12, 21.242], [8.821, 1.87, 23.252], [3.57, 5.368, 23.25], [8.491, 7.122, 21.439], [8.354, 4.963, 15.733], [5.883, 3.727, 19.07], [3.168, 8.909, 17.911], [0.762, 8.869, 23.194], [7.106, 7.06, 17.591], [5.962, 10.619, 21.242], [5.741, 10.629, 19.064], [2.587, 7.538, 14.791], [0.454, 7.077, 19.13], [0.716, 3.618, 21.235], [6.01, 1.868, 23.198], [3.244, 3.619, 21.435], [8.822, 8.871, 23.252], [4.716, 3.617, 22.825], [4.635, 2.036, 18.881], [7.38, 1.87, 21.727], [3.569, 1.869, 23.248], [4.61, 5.317, 19.325], [1.061, 1.694, 16.016], [7.381, 5.369, 21.725], [9.787, 8.822, 19.366], [5.722, 7.107, 19.094], [10.905, 10.538, 19.226], [0.713, 10.617, 21.236], [7.15, 5.407, 19.548], [0.714, 7.119, 21.236], [8.823, 5.371, 23.251], [8.362, 8.766, 17.71], [7.378, 8.87, 21.728], [2.131, 5.367, 21.72], [9.916, 1.976, 19.166], [3.293, 5.39, 17.608], [2.932, 1.711, 17.877], [1.889, 5.464, 19.486], [4.713, 10.618, 22.826], [1.855, 8.72, 19.525], [2.26, 3.578, 17.77], [7.925, 0.366, 12.084], [8.516, 5.432, 17.855], [2.13, 1.869, 21.719], [9.967, 7.119, 22.823], [9.633, 7.113, 17.573], [6.011, 5.368, 23.196], [1.728, 6.999, 17.307], [4.714, 7.117, 22.826], [5.966, 3.618, 21.241], [8.354, 1.703, 17.901], [7.094, 10.619, 17.605], [7.05, 8.88, 19.5], [3.569, 8.868, 23.248], [4.533, 8.972, 19.359], [0.762, 1.869, 23.191], [7.078, 1.792, 19.604], [8.188, 7.929, 12.563], [9.668, 10.534, 17.617], [0.675, 3.722, 19.131], [3.241, 10.619, 21.436], [8.49, 10.62, 21.439], [6.01, 8.868, 23.201], [8.737, 9.2, 15.728], [9.961, 5.743, 13.461], [10.721, 4.026, 13.914], [10.344, 10.555, 15.652], [5.04, 0.78, 14.942], [5.214, 4.416, 17.125], [8.149, 9.627, 13.669], [1.86, 9.018, 13.15], [3.012, 5.042, 15.69], [9.844, 5.334, 19.438], [5.881, 3.136, 14.418], [10.282, 3.199, 15.613], [2.86, 0.44, 14.046], [3.757, 5.979, 14.104], [5.648, 6.235, 14.606], [4.286, 10.564, 17.293], [6.423, 4.685, 15.535], [10.522, 6.808, 15.017], [7.491, 3.533, 17.776], [10.185, 10.125, 13.701], [6.373, 9.883, 14.314], [1.912, 1.869, 19.617]]}, "run_times": ["melt and quench of 2 cells with the learned potential PET-MAD, 64 runs (166 atoms): 2,030 to 5,473 s each on 4 vCPUs (AMD EPYC, Intel Xeon).", "r²SCAN relaxation, 126 runs (166 atoms): 122 to 878 s each on 16 vCPUs (AMD EPYC, Intel Xeon).", "HSE06 single point, 4 runs (166 atoms): 543 to 712 s each on 16 vCPUs (AMD EPYC, Intel Xeon)."]}